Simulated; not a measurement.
{"formula": "AgIr(SO4)2", "space_group": "C2/m", "property": "Seebeck coefficient against doping and temperature", "of": {"carriers": "electrons"}, "method": {"name": "Boltzmann equation at a constant relaxation time, on HSE06's bands with spin–orbit coupling, as our own script fitted them to its levels and r²SCAN's", "program": "The DFT code and BoltzTraP2 26.3.1", "known_error": "In our only tests with gaps over 1 eV in r²SCAN, on three oxides and TiCoSb, whose gaps reach 2.2 eV, it fell short of all 14 measured coefficients, typically by a third."}, "notes": ["BoltzTraP2 interpolated the bands from 617 k-points that symmetry leaves distinct, and misses further points near the edges by about 1 meV.", "Each mass is that of one parabolic band with as many electrons and the same conductivity or Seebeck coefficient.", "While one sign of carrier conducts, the coefficient depends on how the relaxation time changes with energy, and not on its length. The second set of values has scattering in proportion to the density of states, which in doped crystals missed measurements by more, nearly always falling short, and sometimes had the wrong sign.", "Doping only moves the Fermi level in the static crystal's bands, which is crude at 10²¹ per cm³. Phonon drag and polarons are left out, and whether the crystal can be so doped or so heated isn't calculated.", "The remaining notes are on the crystal's structure and ground state.", "r²SCAN puts Cu's and Ag's filled d levels too high, so such a compound's gap is typically 0.8 to 1.5 eV too narrow, and can close."], "caution": "Some of these results are doubtful; see the notes after them.", "values": {"net_doping_per_cm3": [1e+18, 1e+19, 1e+20, 1e+21], "seebeck_coefficient_microvolt_per_K": {"300 K": [-736, -538, -339, -139], "600 K": [-783, -585, -386, -185], "900 K": [-805, -607, -408, -206]}, "seebeck_coefficient_with_scattering_by_density_of_states_microvolt_per_K": {"300 K": [-748, -550, -352, -156], "600 K": [-789, -590, -392, -187], "900 K": [-804, -606, -407, -203]}, "seebeck_coefficient_by_axis_microvolt_per_K": {"best conducting": {"300 K": [-737, -539, -340, -139], "600 K": [-781, -583, -384, -182], "900 K": [-802, -604, -405, -203]}, "second": {"300 K": [-706, -508, -310, -132], "600 K": [-814, -616, -418, -232], "900 K": [-854, -656, -457, -259]}, "third": {"300 K": [-742, -544, -347, -171], "600 K": [-833, -634, -436, -238], "900 K": [-850, -652, -453, -250]}}, "conductivity_over_relaxation_time_1e18_per_ohm_m_s": {"300 K": [0.014, 0.14, 1.4, 14], "600 K": [0.014, 0.14, 1.4, 14], "900 K": [0.013, 0.13, 1.3, 13]}, "conductivity_over_relaxation_time_by_axis_1e18_per_ohm_m_s": {"best conducting": {"300 K": [0.041, 0.41, 4.1, 41], "600 K": [0.04, 0.4, 4.0, 39], "900 K": [0.037, 0.37, 3.7, 36]}, "second": {"300 K": [0.0015, 0.015, 0.15, 1.2], "600 K": [0.0014, 0.014, 0.14, 1.5], "900 K": [0.0017, 0.017, 0.17, 1.8]}, "third": {"300 K": [0.00044, 0.0044, 0.044, 0.42], "600 K": [0.00056, 0.0056, 0.056, 0.61], "900 K": [0.00066, 0.0066, 0.066, 0.71]}}, "fermi_level_above_the_conduction_band_bottom_eV": {"300 K": [-0.17, -0.11, -0.05, 0.03], "600 K": [-0.37, -0.25, -0.13, 0.0], "900 K": [-0.59, -0.41, -0.23, -0.03]}, "conductivity_mass_in_electron_masses": {"300 K": [1.9, 1.9, 1.9, 2.0], "600 K": [2.0, 2.0, 2.0, 2.0], "900 K": [2.1, 2.1, 2.1, 2.2]}, "seebeck_mass_in_electron_masses": {"300 K": [6.6, 6.6, 6.5, 5.5], "600 K": [4.7, 4.7, 4.7, 4.2], "900 K": [3.7, 3.7, 3.7, 3.4]}, "highest_power_factor_over_relaxation_time_1e10_W_per_m_K2_s": {"300 K": 29, "600 K": 47, "900 K": 55}, "doping_at_that_power_factor_per_cm3": {"300 K": 6e+20, "600 K": 1e+21, "900 K": 1e+21}, "seebeck_coefficient_at_that_power_factor_microvolt_per_K": {"300 K": -179, "600 K": -185, "900 K": -206}, "gap_of_these_bands_eV": 3.64}, "structure": {"cell": {"a": 7.971, "b": 5.164, "c": 7.334, "beta": 93.21}, "sites": [["Ag", "2a", 0, 0, 0], ["Ir", "2c", 0, 0, 0.5], ["S", "4i", 0.3666, 0, 0.7143], ["O", "4i", 0.2544, 0, 0.5464], ["O", "4i", 0.2884, 0, 0.8865], ["O", "8j", 0.0209, 0.2643, 0.2932]], "relaxed_in": "r²SCAN", "starting_structure": "a calculated one, made by putting other elements into a structure from the Materials Project or the Crystallography Open Database and relaxing it with the learned potential PET-OMat"}, "ground_state": {"method": "r²SCAN", "program": "dft", "energy_above_hull_meV_per_atom": 0, "magnetic_order": "none"}, "notes_on_the_results": {"notes": ["The bands are r²SCAN's, corrected by a fit to HSE06's own levels at 46 k-points. Near the edges the fit misses a point that is left out of it by about 1 meV, on average.", "The bands have a gap of 3.64 eV, against a gap of 2.17 eV in r²SCAN with spin–orbit coupling.", "Within 0.3 eV of their bottom, the conduction bands have minima at the zone-boundary point k = (0.5, 0.5, −0.5) (2 valleys) and at a point near k = (0.4, 0, 0.35) (2 valleys, 0.08 eV higher). Here k is in the reciprocal axes of the conventional cell. Valleys with a barrier of under 15 meV between them count as one.", "The values without an axis are for grains of all orientations side by side. In so low a symmetry the axes are the conductivity's principal ones, which are found anew at each doping and temperature. It can conduct under 5% as well along the second and along the third as it does at best, so the coefficient there is of little use.", "The highest power factor is sought among the dopings of 10¹⁷ to 10²¹ per cm³ that give the coefficient the carriers' own sign, and leave the Fermi level within 0.5 eV of the gap. At 600 and 900 K it is still rising at one of those limits."]}, "run_times": {"this_property": ["r²SCAN+SOC single point with band energies, 8 runs (12 atoms, 64 k-points): from 8 s (bands at 12 k-points) to 26 s (bands at 146 k-points) on 16 vCPUs (AMD EPYC), summing to 2.2 min.", "Gaussian-process model of a hybrid's correction to the bands, 3 runs: 2 s each on 4 vCPUs, summing to 6 s.", "HSE06+SOC single point with band energies, 2 runs (12 atoms, 30 k-points, light settings): 55 s (bands at 19 k-points) and 62 s (bands at 15 k-points) on 16 vCPUs (AMD EPYC).", "BoltzTraP2, band interpolation and Boltzmann transport (12 atoms, 7 bands, 617 irreducible k-points): 8 s on 4 vCPUs (Intel Xeon).", "BoltzTraP2, band interpolation and search for valleys (12 atoms, 7 bands, 617 irreducible k-points): 5 s on 4 vCPUs (Intel Xeon).", "Together these used 68 vCPU-minutes."]}}